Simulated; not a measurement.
{"formula": "Ca2CuF6", "space_group": "Cmce", "property": "lattice thermal conductivity", "of": {"temperature_K": 600}, "method": {"name": "the phonons' Boltzmann equation with three-phonon, four-phonon and isotope scattering but none by spins, and wave-like tunnelling between branches, on forces from r²SCAN", "program": "The DFT code, phono3py 4.13 and FourPhonon 1.3, with our own scripts for the force constants", "known_error": "In our tests near 300 K, some in PBEsol, crystals that were too anharmonic for this method or had imaginary modes came out at 0.3 to 4 times the measured value."}, "notes": ["The crystal is taken as perfectly ordered, and any mixing of its elements on one kind of site, as in a solid solution, would usually lower the conductivity, and greatly if their masses differ widely.", "The forces are those of the ferromagnetic state that was calculated, at 0 K. Heat that the spins carry is left out, and so is their scattering of phonons. That scattering would lower the lattice's part, above all where the spins are disordered. In our test at 300 K, MnF₂, MnO and MnTe, and NiO and Fe₂O₃ with a U, came out at 0.7 to 1.4 times their measured conductivities, but Cr₂O₃ at 3.4 times.", "An element's sites are numbered in the order in which the structure lists them.", "Wavevectors q are in the reciprocal axes of the conventional cell.", "The remaining notes are on the crystal's structure and ground state.", "r²SCAN can choose the wrong magnetic order, or give one to a crystal that really has none."], "caution": "Some of these results are doubtful; see the notes after them.", "values": {"conductivity_W_per_m_K": null}, "structure": {"cell": {"a": 15.794, "b": 5.411, "c": 5.405}, "sites": [["Ca", "8d", 0.3357, 0, 0], ["Cu", "4a", 0, 0, 0], ["F", "8e", 0.25, 0.2384, 0.25], ["F", "16g", 0.0837, 0.1766, 0.8224]], "relaxed_in": "r²SCAN", "starting_structure": "a guess, made by putting other elements into another crystal's structure, and relaxing or resizing it with learned potentials"}, "ground_state": {"method": "r²SCAN", "program": "dft", "energy_above_hull_meV_per_atom": 4, "magnetic_order": "ferromagnetic", "kind_of_order_is_decided_in_this_method": false}, "notes_on_the_results": {"notes": ["The conductivity isn't settled, since at 600 K the calculated widths of its phonons are on average 8.3% of their frequencies, and we trust this perturbation theory only up to 8%. The fitted force constants give no imaginary phonon.", "The solution itself came to 1.98 W/(m K), as a mean over directions. That and the figures below may be far off, and count as no values. In our tests, crystals that were too anharmonic mostly came out at 0.4 to 0.9 times their measured conductivities, but CuI at 4 times. The force constants were fitted to the forces in 78 randomly displaced supercells, with Born charges found by perturbation theory with PBEsol+U, on the crystal as relaxed in that, with a U of 7 eV on Cu.", "By direction, the solution came to 1.85 W/(m K) along a, 2.05 along b and 2.05 along c.", "The heat capacity is 3.10 MJ/(m³ K). In displacements as large as classical thermal motion's, the cubic forces are 29% of the harmonic ones. The strongest bonds set that figure, which says little of a loosely held atom. Over all the modes, most of which carry little heat, the phonons' widths are on average 8.3% of their frequencies. Four-phonon collisions make 21% of the scattering of those that carry the heat.", "Half of the heat is carried by phonons below 64 cm⁻¹, and nine tenths below 244, in a spectrum that reaches 561 and whose widest gap runs from 450 to 485. Half is carried by free paths of over 7.0 nm, in modes that hold 0.66% of the heat capacity. Half is carried by phonons that are faster than 3.0 km/s, and half by those that live longer than 2.0 ps. These medians follow whichever modes still carry the heat, so more scattering can raise them.", "By frequency, in steps of 50 cm⁻¹ from zero, the shares of the heat are 37, 29, 11, 7, 7, 4 and 2%, with 3% above 350. By branch, counted from the lowest at each wavevector, the first 6 carry 16, 27, 17, 3, 3 and 1%, and the other 48 together 32%.", "These are the 8 modes with the largest shares of the heat on this mesh of 486 wavevectors, each with its number of equivalent wavevectors, its frequency, speed and lifetime, and their joint share: branch 3 at q = (1/3, 0, 0), ×2, 48 cm⁻¹, 6.8 km/s, 9.6 ps, 4.9%; branch 2 at q = (1/3, 0, 1/9), ×4, 36 cm⁻¹, 3.5 km/s, 14 ps, 3.4%; branch 2 at q = (1/3, 1/9, 1/9), ×8, 42 cm⁻¹, 3.4 km/s, 8.1 ps, 3.1%; branch 3 at q = (0, 1/9, 0), ×2, 41 cm⁻¹, 5.8 km/s, 8.2 ps, 2.9%; branch 3 at q = (0, 0, 1/9), ×2, 41 cm⁻¹, 5.8 km/s, 7.9 ps, 2.8%; branch 2 at q = (0, 1/9, 1/9), ×4, 33 cm⁻¹, 3.3 km/s, 13 ps, 2.5%; branch 2 at q = (1/3, 1/9, 0), ×4, 35 cm⁻¹, 3.5 km/s, 10 ps, 2.4%; branch 1 at q = (1/3, 1/9, 1/9), ×8, 39 cm⁻¹, 3.1 km/s, 6.7 ps, 2.2%. The modes nearest Γ also stand for the longer waves that the mesh misses, so their shares, and those of the lowest frequencies, depend on the mesh. The four-phonon rates are sampled at random, so the lifetime and share of a mode that is scattered mostly that way can be far off.", "It would be 22% higher without four-phonon scattering, the same with one isotope of each element, and the same by relaxation times, which treat every collision as resisting the flow. Tunnelling between modes gives 36% of it, or 0.72 W/(m K), which is left out of the shares of the heat above. Our own correction for the longest sound waves, which phono3py's mesh samples poorly, gives 9% of the conductivity. In grains of 100 nm, whose walls scatter every phonon, it is 1.80 W/(m K), or 91% as much. That includes 0.72 W/(m K) of tunnelling, which was calculated again with the walls' scattering added to the modes' widths. Of the heat in those grains, tunnelling aside, half is carried below 75 cm⁻¹ and nine tenths below 256, and the lowest three branches carry 54%. With tunnelling, the conductivity within such a grain is 1.64 W/(m K) along a, 1.88 along b and 1.87 along c. Tunnelling isn't calculated again for the mean values without four-phonon scattering and with one isotope of each element, but is held at 0.72 W/(m K).", "By the fitted force constants, the lowest optical mode at Γ is 57 cm⁻¹, with 92% of its kinetic energy on F (90% on F2); and the lowest mode of the waves that double the cell, at the zone-boundary point q = (1, 0, 0), is 44 cm⁻¹, moving the atoms mostly along c, with 74% of its kinetic energy on F (58% on F2 and 16% on F1) and 26% on Ca. A mode can be low because its atoms are heavy, so these shares needn't show which atom is held most loosely.", "At 600 K its phonons are strongly damped. Heat then also shifts their frequencies, which is left out, and can change the value by a third or more.", "A separate calculation of its harmonic spectrum, by frozen waves, found no imaginary mode at its own wavevectors.", "The remaining notes are on the crystal's structure and ground state.", "The magnetic order is undecided, since the lowest states are too close to rank with confidence.", "The gap depends on the order: in r²SCAN and on the same k-points, another state, with opposed spins and no net moment, has a gap that is 0.05 eV wider.", "Without a U, the gap in r²SCAN of a compound with moments on an open d shell can be several times too narrow."]}, "run_times": {"this_property": ["Drawing of randomly displaced supercells: 2 s on 4 vCPUs (Intel Xeon).", "r²SCAN single point, 82 runs (spin-polarised): from 8 s (54 atoms, 4 k-points) to 36 s (90 atoms, 2×2×2 k-mesh) on 16 vCPUs (AMD EPYC), summing to 26 min.", "PBEsol+U single point, 5 runs (18 atoms, spin-polarised): from 9 s (24 k-points, light settings) to 36 s (200 k-points) on 4 vCPUs (AMD EPYC), summing to 82 s.", "PBEsol+U search for the lowest filling of the orbitals, 2 runs (18 atoms, 15 k-points, spin-polarised, light settings): 9 to 47 s each on 4 vCPUs (AMD EPYC).", "PBEsol+U relaxation (18 atoms, 36 k-points, spin-polarised, 5 steps): 22 s on 4 vCPUs (AMD EPYC).", "PBEsol+U single point with band energies, 2 runs (18 atoms, 200 k-points, spin-polarised): 14 s (bands at 31 k-points) and 17 s (bands at 74 k-points) on 16 vCPUs (AMD EPYC).", "PBEsol+U DFPT permittivity and Born charges with their ground state (18 atoms, 36 k-points, further k-points of its own for the field's response, spin-polarised): 22 s on 16 vCPUs (AMD EPYC).", "phono3py and FourPhonon, phonon Boltzmann transport with three-phonon scattering and randomly sampled four-phonon processes, after a fit of force constants to given forces (18 atoms, 486 three-phonon q-points): 7.0 min on 16 vCPUs (AMD EPYC).", "Together these used 9.3 vCPU-hours."]}}